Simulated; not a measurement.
{"formula": "Sc6WO12", "space_group": "R-3", "property": "point defect", "of": {"defect": "Mg on Sc's site"}, "method": {"name": "r²SCAN supercell at one k-point, searched from several starting structures in PBEsol, relaxed in VASP, given its energies by single points in our DFT code, corrected for its size, and set against HSE06's band edges", "program": "VASP 6.6.1 for the supercells' structures, with our DFT code for their energies, our DFT code for the band edges and the permittivity, and pydefect 0.10.1 for the correction", "known_error": "Twenty-four acceptors' levels were 0.26 eV from measured ones on average, and mostly too deep; formation energies were 0.5 eV off for Schottky and Frenkel pairs, nearly all in halides, and a like calculation of neutral oxygen vacancies was 0.8 eV off. All those tests but the oxygen vacancies' had VASP's energies for the supercells, and not our DFT code's. The cells weren't relaxed again in our DFT code, which would usually change the energies only slightly."}, "notes": ["Charges from +3 to −1 were calculated, in a supercell of 114 atoms whose images lie 11.1 Å apart. There, at one mean-value k-point, away from Γ, VASP relaxed twelve defect structures with PBEsol, and then, with r²SCAN, the best at each charge that the defect held. A relaxation stops, often at its first step in the second functional, once it is predicted to gain under 4 meV more in the first or 8 meV in the second, and that gain is counted. One that runs out of steps may have up to 50 meV left. The size correction (after Kumagai and Oba) uses a static permittivity of 23 to 34 by axis.", "The remaining notes are on the crystal's structure and ground state.", "In a wide-gap oxide of Ti, V, Nb, Ta, Mo or W, the gap in r²SCAN is typically 0 to 15% below the measured edge of absorption, by our tests."], "caution": "Some of these results are doubtful; see the notes after them.", "values": {"host_band_gap_eV": 4.66, "stable_charges": null, "transition_levels": [{"charges": "+2/+1", "above_valence_band_eV": null, "below_conduction_band_eV": null}, {"charges": "+1/-1", "above_valence_band_eV": null, "below_conduction_band_eV": null}], "formation_energy_with_fermi_level_at_valence_band_top_eV": {"+2": null, "+1": null, "-1": 2.98}, "formation_energy_with_fermi_level_in_mid_gap_eV": 0.65, "growth_for_these_energies": {"favours_the_defect": "most", "chemical_potentials_from_elements_at_0_K_eV": {"Mg": -5.05, "Sc": -7.99}, "in_equilibrium_with": ["O₂ gas at 1000 K and 1 bar", "solid Sc₂O₃ from the Materials Project", "solid MgWO₄ from the Materials Project"]}, "unpaired_electrons": {"+2": null, "+1": null, "-1": 0}}, "structure": {"cell": {"a": 9.242, "c": 8.728}, "sites": [["Sc", "18f", 0.0331, 0.2498, 0.639], ["W", "3a", 0, 0, 0], ["O", "18f", 0.0243, 0.1848, 0.8796], ["O", "18f", 0.0242, 0.2169, 0.3945]], "relaxed_in": "r²SCAN", "starting_structure": "a calculated one from the Materials Cloud three-dimensional crystals database, as copied in the data set Massive Atomic Diversity"}, "ground_state": {"method": "r²SCAN", "program": "our DFT code", "energy_above_hull_meV_per_atom": 0, "magnetic_order": "none"}, "notes_on_the_results": {"notes": ["Aligned by the mean electrostatic potential, HSE06's valence-band top lies 0.67 eV below r²SCAN's, and its conduction-band bottom 0.47 eV above r²SCAN's, whose gap is 3.52 eV with the supercell's settings. These values leave out spin–orbit coupling, which narrows the ground state's gap by 0.07 eV. Unless it is said below, a deep level stays put while those edges move, so its depth changes by that edge's shift.", "The formation energies and levels are from single points in our DFT code with r²SCAN, at the same k-point, on the structures that VASP relaxed: the perfect cell's and the defect's at charges of +3, +2, +1, 0 and −1, and also as the trapped hole distorts it. The elements' energies are our DFT code's too, as the chemical potentials are. The structures, the spins, the orbitals that decide which states count and the relaxation that follows a capture are VASP's. So are r²SCAN's own gap and band edges above, and the energy by which the perfect crystal traps a carrier, which therefore compares only roughly with the energies here.", "At a charge of −1, it has 6 O at 1.99 to 2.34 Å, where Sc had 6 O at 2.04 to 2.21 Å. At a charge of +1, it has 5 O at 1.93 to 2.29 Å, where Sc had 6 O at 2.04 to 2.21 Å (of which 1 O is now 2.38 Å away), and lies 0.3 Å off the site, and one O atom has moved 0.8 Å off its site. At a charge of +2, with one unpaired electron and 77% of the atoms' spin on two O, it has 5 O at 1.91 to 2.17 Å, where Sc had 6 O at 2.04 to 2.21 Å (of which 1 O is now 2.64 Å away), and lies 0.4 Å off the site, and one O atom has moved 1.0 Å off its site.", "The following capture's numbers are only for information, and aren't settled, since one of its two states is never stable. At a charge of 0 the defect can capture an electron from the conduction-band bottom, which frees 3.76 eV. The atoms then move, by 2.4 amu^½ Å in mass-weighted distance, and give 1.23 eV to phonons, so the emission peaks at 2.53 eV. Of that relaxation, 0.30 eV is the correction for the cell's size, mostly for the ions' polarisation beyond it. The motion and its forces are only those within the cell. By the forces that set off that motion, the phonons' mean energy is 62 meV, and so the Huang–Rhys factor is 20. That makes the band 0.65 eV wide at half its height in the cold, and 0.71 eV at 300 K. The two states' parabolas cross 1.3 eV up, which is the classical barrier to capture without light. Any error in HSE06's gap passes into these energies. This capture is at the level (0/−1), 0.90 eV above the valence-band top and 3.76 eV below the conduction-band bottom. That isn't among the levels above, since the state at a charge of 0 misses being stable by 0.08 eV where it comes nearest. In that state the hole traps itself. It is shared by two O, which close from 2.66 to 2.37 Å and hold 40% and 38% of its orbital.", "O₂ is taken as no richer than at 1000 K and 1 bar, and all else is at 0 K. With the Fermi level less than 1.68 eV below the conduction-band bottom its energy is below zero, so it would form until it had pushed the Fermi level back.", "By this method, the last hole at a charge of +2 is bound hardly more deeply, if at all, than one that traps itself in the perfect crystal, which gains 0.60 eV with its self-interaction avoided. So it may belong or pass to the host, and that charge may not be stable. This Mg has no valence electron left to give once the defect's charge is −1, so at +1 the further holes are on the host's atoms, some of which may have formed a new bond. Only the nearest neighbours are listed, so longer bonds may be left out. In such a compound of W, HSE06's gap may be too wide as well as too narrow, and the levels' depths err with it. The edges' error also passes into the formation energies of charged states, and of those with a shallow or localised carrier.", "With two or more holes, this defect may have a lower structure than the search found, since two O atoms can then bond, and not every pair was tried. So the values that this is likeliest to change aren't given, and the others are for the structures that were found."]}, "run_times": {"this_property": ["Our DFT code, HSE06 single point with band energies (19 atoms, 3×3×3 k-mesh, bands at 6 k-points): 71 s on 16 vCPUs (AMD EPYC).", "Our DFT code, r²SCAN single point with band energies, 2 runs (19 atoms, 100 k-points): 12 s (bands at 4 k-points) and 18 s (bands at 16 k-points) on 4 vCPUs.", "Our DFT code, r²SCAN DFPT Γ-point phonons, permittivity and Born charges with their ground state (19 atoms, 54 k-points, further k-points of its own for the field's response): 31 s on 16 vCPUs (AMD EPYC).", "pydefect, finite-size charge corrections, 24 runs: 2 to 5 s each on 4 vCPUs, summing to 73 s.", "Our DFT code, r²SCAN single point, 7 runs (114 atoms, 1 k-point): from 43 s (charged cell) to 85 s (spin-polarised, charged cell) on 4 vCPUs (Intel Xeon), summing to 7.3 min.", "Its runs, timed or not, include those on the perfect crystal, and any on an element, but not those behind its hull of competing phases."]}}